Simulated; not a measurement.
{"formula": "Sr8CaMg2", "space_group": "C2/m", "property": "plasma frequency and Fermi velocity", "method": {"name": "r²SCAN", "program": "The DFT code and BoltzTraP2 26.3.1", "known_error": "In our tests on 28 metals, its plasma frequencies missed the measured ones by 13% in the median and were mostly too high, most of all in the magnets Fe and FeSn, at 1.7 and 2.6 times the measured."}, "notes": ["BoltzTraP2 interpolated the bands from 2480 irreducible k-points. The sums over the Fermi surface are at 300 K, without spin–orbit coupling. The plasma frequency is Drude's, unscreened. All electrons are taken to have one mean free path λ, which isn't calculated. Correlations that make electrons heavier are left out.", "These are the figures of the magnetic order that is given, and can change much with that order."], "caution": "The crystal's structure or ground state is in some doubt; see the notes after the results.", "structure": {"cell": {"a": 19.529, "b": 6.206, "c": 9.612, "beta": 114.71}, "sites": [["Sr", "4i", 0.1121, 0, 0.4729], ["Sr", "4i", 0.1852, 0, 0.9382], ["Sr", "4i", 0.3423, 0, 0.7656], ["Sr", "4i", 0.449, 0, 0.2633], ["Ca", "2a", 0, 0, 0], ["Mg", "4i", 0.2819, 0, 0.3436]], "relaxed_in": "r²SCAN", "starting_structure": "a calculated one from the Alexandria database"}, "values": {"plasma_frequency_eV": 2.07, "rms_fermi_velocity_1e5_m_per_s": 2.93, "resistivity_times_mean_free_path_1e-16_ohm_m2": 37.1, "lowest_plasma_frequency_eV": 1.91, "highest_plasma_frequency_eV": 2.21, "resistivity_times_mean_free_path_along_best_axis_1e-16_ohm_m2": 31.9, "resistivity_times_mean_free_path_along_worst_axis_1e-16_ohm_m2": 43.4}, "ground_state": {"method": "r²SCAN", "program": "dft", "energy_above_hull_meV_per_atom": 57, "magnetic_order": "ferromagnetic", "kind_of_order_is_decided_in_this_method": false}, "notes_on_the_results": {"notes": ["The plasma frequency is 2.21 eV along b, 2.07 at 12° from c and 1.91 at 12° from the normal to the bc plane, with a root mean square of 2.07.", "The resistivity times λ is 31.9 × 10⁻¹⁶ Ω m² along b, 37.6 at 5° from c and 43.4 at 5° from the normal to the bc plane, with a harmonic mean of 37.1.", "The mean plasma frequency is 1.50 eV for the majority spin and 1.42 eV for the minority spin, which add in squares. In these sums the two spins have 0.43 and 0.49 states per eV and atom, with root-mean-square velocities of 3.11 and 2.76 × 10⁵ m/s. With one relaxation time, the current's spin polarisation is 5%, in favour of the majority spin.", "The remaining notes are on the crystal's structure and ground state.", "The magnetic order is undecided, since no order with opposed spins was tried. DFT often gives a metal weak moments that the real one lacks, so this one's may not be real."]}, "run_times": {"this_property": ["r²SCAN single point with band energies, 11 runs (11 atoms, 200 k-points, spin-polarised): from 60 s (bands at 50 k-points) to 5.1 min (bands at 826 k-points) on 16 vCPUs, summing to 28 min.", "BoltzTraP2, band interpolation and Boltzmann transport, 5 runs (11 atoms): from 3 s (20 bands, 121 irreducible k-points) to 29 s (21 bands, 2,480 irreducible k-points) on 4 vCPUs, summing to 45 s.", "Together these used 7.5 vCPU-hours."]}}